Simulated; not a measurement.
{"material": "amorphous Ga₀.₆Y₀.₄O₀.₉₁N₀.₃₉ on InGaAs₂", "family": "amorphous insulators on silicon, germanium and other cubic channels", "design": {"channel": "InGaAs2", "host": "Ga", "guest": "Y", "share": 0.4, "nitrogen": 0.3}, "what": "one cell of amorphous Ga₀.₆Y₀.₄O₀.₉₁N₀.₃₉", "formula": "Ga30Y20N20O45", "method": "Quenched from the melt with the learned potential PET-MAD, which also gave the vibrations, and relaxed with its cell in r²SCAN (our DFT code). The gap with vibrations is from one snapshot, so its difference from the gap at rest is noisy. A gap is at Γ. It passes over one filled level for every 20 anions, and up to as many empty ones that are spread over fewer than ten atoms. The optical permittivity is from r²SCAN in VASP.", "check_against_measurements": {"summary": "This method failed its check, against internal photoemission from one group on 12 channels and photoemission from seven groups on silicon. Between channels, a change in the insulator's conduction edge over the channel's valence edge was 0.68 eV off (root mean square), where 0.5 was allowed and predicting no change gives 0.70. A change of insulator was 0.69 eV off for electrons, against 0.64, and 0.87 for holes, against 0.92. Without silica, both were about twice as far off as predicting no change. Against internal photoemission, the conduction edges of insulators other than silica lay 0.5 eV too low on silicon, on average, and 0.5 eV too high on germanium. Barriers for holes were 0.7 eV too high on average, and Al₂O₃'s and HfO₂'s on silicon 0.9 to 2.3 eV too high. Nine of the alloy channels weren't compared, SiGe among them. The channel's gap, which the barrier for electrons subtracts, is unchecked, as are the density, the permittivity and the bonds.", "properties": {}}, "caveats": ["By our own rule, a cell is partly crystallised if its cations' strongest Bragg peak is over half a perfect crystal's. Glassy ones have 0.15 to 0.4 of it, and some lie between.", "The hybrid's gaps of these glasses can miss those of real films by about 2 eV either way. Silica's is 9.9 eV against a measured 8.9 (Afanas'ev and Stesmans, 2000)."], "quench_ps": 13.8, "partly_crystallised": false, "density_g_cm3": 5.228, "optical_permittivity_zz": 4.328, "gap_ev": {"r2scan": 2.571, "hse06": 3.437, "dielectric_dependent_pbe0": 4.006, "dielectric_dependent_pbe0_with_vibrations": 3.701}, "cations": {"Ga": {"anions_around": 4.067, "median_bond_angstrom": 1.906}, "Y": {"anions_around": 6.7, "median_bond_angstrom": 2.345}}, "largest_force_left_ev_angstrom": 0.029, "structure_from_learned_potential": {"lattice_angstrom": [[11.618, 0.0, 0.0], [0.0, 11.618, 0.0], [0.0, 0.0, 11.618]], "sites_fractional": [["Y", 0.5816, 0.4808, 0.2779], ["Ga", 0.2044, 0.7937, 0.3935], ["Ga", 0.361, 0.4109, 0.5365], ["Ga", 0.7946, 0.3577, 0.4174], ["Ga", 0.2027, 0.0508, 0.1108], ["O", 0.4666, 0.7037, 0.7152], ["O", 0.4635, 0.6145, 0.3457], ["N", 0.6124, 0.5257, 0.839], ["Ga", 0.5823, 0.1803, 0.0361], ["Y", 0.4059, 0.4243, 0.0313], ["O", 0.2351, 0.565, 0.7579], ["N", 0.8643, 0.9582, 0.5266], ["Ga", 0.8914, 0.4571, 0.8663], ["O", 0.5694, 0.7957, 0.9405], ["O", 0.0685, 0.952, 0.1092], ["O", 0.4286, 0.1306, 0.0766], ["O", 0.2401, 0.7706, 0.551], ["O", 0.6516, 0.0495, 0.6258], ["O", 0.8243, 0.3294, 0.2578], ["Ga", 0.4707, 0.5564, 0.7729], ["O", 0.0743, 0.9882, 0.7486], ["Ga", 0.496, 0.676, 0.0094], ["Ga", 0.7037, 0.5173, 0.7064], ["Ga", 0.089, 0.2393, 0.2587], ["Y", 0.2662, 0.5113, 0.2851], ["Y", 0.1064, 0.6826, 0.6636], ["Y", 0.0657, 0.3519, 0.499], ["N", 0.0264, 0.4987, 0.6493], ["O", 0.3999, 0.7688, 0.0938], ["Ga", 0.5534, 0.0571, 0.7481], ["O", 0.5955, 0.2548, 0.1938], ["Y", 0.2747, 0.9343, 0.6879], ["Ga", 0.3282, 0.1837, 0.5922], ["O", 0.2532, 0.1347, 0.7347], ["O", 0.2814, 0.5291, 0.4726], ["N", 0.0949, 0.9122, 0.3794], ["N", 0.9121, 0.7901, 0.2964], ["Y", 0.4168, 0.2013, 0.2641], ["N", 0.522, 0.0732, 0.3793], ["Y", 0.5943, 0.2032, 0.5183], ["O", 0.2073, 0.4739, 0.091], ["Ga", 0.8165, 0.7187, 0.7616], ["N", 0.655, 0.8369, 0.3502], ["Ga", 0.9044, 0.5681, 0.5719], ["Ga", 0.7592, 0.7601, 0.256], ["N", 0.0308, 0.1698, 0.4005], ["O", 0.9639, 0.7847, 0.7534], ["O", 0.7438, 0.1286, 0.0691], ["N", 0.2491, 0.0107, 0.9663], ["Ga", 0.0791, 0.5644, 0.0471], ["Ga", 0.9515, 0.8487, 0.4506], ["O", 0.5597, 0.5564, 0.0909], ["O", 0.1319, 0.3857, 0.3245], ["O", 0.3883, 0.5922, 0.9207], ["O", 0.8487, 0.6128, 0.8807], ["O", 0.345, 0.8571, 0.345], ["Ga", 0.5502, 0.8227, 0.7808], ["Y", 0.7196, 0.9256, 0.9948], ["O", 0.6393, 0.3791, 0.425], ["O", 0.854, 0.1449, 0.7805], ["N", 0.767, 0.6354, 0.6209], ["O", 0.1346, 0.6969, 0.9853], ["O", 0.4072, 0.3949, 0.2191], ["N", 0.9468, 0.5453, 0.1338], ["N", 0.2827, 0.0484, 0.5115], ["Y", 0.1453, 0.4008, 0.7594], ["Y", 0.9738, 0.6059, 0.3135], ["O", 0.5808, 0.9466, 0.1445], ["Ga", 0.9071, 0.3866, 0.1264], ["Ga", 0.7423, 0.2006, 0.2132], ["Ga", 0.021, 0.8846, 0.2359], ["N", 0.0216, 0.2673, 0.1122], ["O", 0.7708, 0.0834, 0.3145], ["O", 0.272, 0.3274, 0.9257], ["Y", 0.6744, 0.8761, 0.5452], ["O", 0.4706, 0.1885, 0.682], ["O", 0.4617, 0.4933, 0.6256], ["Ga", 0.6656, 0.3753, 0.8921], ["Y", 0.081, 0.8851, 0.9202], ["Ga", 0.2494, 0.6651, 0.8798], ["Y", 0.4877, 0.78, 0.2591], ["O", 0.0666, 0.2311, 0.8832], ["N", 0.5313, 0.3011, 0.9402], ["O", 0.907, 0.4703, 0.438], ["Y", 0.3695, 0.1724, 0.8821], ["O", 0.4143, 0.2783, 0.465], ["N", 0.2217, 0.1321, 0.2474], ["N", 0.4397, 0.9474, 0.7875], ["O", 0.2116, 0.7956, 0.7983], ["O", 0.4818, 0.8559, 0.5373], ["O", 0.241, 0.3256, 0.6029], ["N", 0.8062, 0.2322, 0.5204], ["Ga", 0.0946, 0.1425, 0.7546], ["Ga", 0.6347, 0.9889, 0.2944], ["Ga", 0.4128, 0.9706, 0.4459], ["Y", 0.7623, 0.5923, 0.0533], ["N", 0.7135, 0.848, 0.7566], ["O", 0.0262, 0.2496, 0.6579], ["O", 0.7616, 0.774, 0.0943], ["O", 0.5897, 0.0604, 0.9124], ["N", 0.7872, 0.384, 0.7531], ["N", 0.8062, 0.3813, 0.9914], ["O", 0.0488, 0.4576, 0.9198], ["Ga", 0.8837, 0.1032, 0.4473], ["Ga", 0.858, 0.2603, 0.6728], ["O", 0.9896, 0.6976, 0.5041], ["O", 0.898, 0.9725, 0.9319], ["Ga", 0.1309, 0.3304, 0.0073], ["Y", 0.8768, 0.966, 0.7276], ["Ga", 0.1607, 0.0628, 0.398], ["Y", 0.4343, 0.9408, 0.0046], ["Y", 0.408, 0.6721, 0.5338], ["Y", 0.9006, 0.1649, 0.9616], ["O", 0.7371, 0.5962, 0.2555], ["O", 0.1576, 0.6693, 0.3028]]}, "structure_after_r2scan": {"lattice_angstrom": [[11.361, 0.074, -0.167], [0.074, 11.587, -0.162], [-0.167, -0.162, 11.755]], "sites_fractional": [["Y", 0.5882, 0.474, 0.277], ["Ga", 0.2067, 0.7917, 0.394], ["Ga", 0.3725, 0.4106, 0.5368], ["Ga", 0.796, 0.3531, 0.418], ["Ga", 0.1988, 0.049, 0.1118], ["O", 0.4538, 0.7054, 0.7167], ["O", 0.4622, 0.6064, 0.3454], ["N", 0.5927, 0.5262, 0.8383], ["Ga", 0.5867, 0.1835, 0.0388], ["Y", 0.4063, 0.4301, 0.0333], ["O", 0.2598, 0.5568, 0.7564], ["N", 0.8681, 0.9574, 0.5254], ["Ga", 0.884, 0.4596, 0.861], ["O", 0.5683, 0.7995, 0.9374], ["O", 0.0684, 0.9435, 0.1097], ["O", 0.4301, 0.1347, 0.0759], ["O", 0.2398, 0.7708, 0.5507], ["O", 0.6591, 0.0471, 0.6313], ["O", 0.8292, 0.3297, 0.2583], ["Ga", 0.442, 0.5577, 0.7729], ["O", 0.0742, 0.987, 0.7456], ["Ga", 0.4952, 0.6839, 0.0067], ["Ga", 0.6714, 0.5156, 0.6968], ["Ga", 0.0882, 0.2394, 0.2595], ["Y", 0.2686, 0.5081, 0.2896], ["Y", 0.1062, 0.6827, 0.6591], ["Y", 0.072, 0.3544, 0.5007], ["N", 0.0263, 0.5032, 0.655], ["O", 0.3985, 0.7817, 0.0911], ["Ga", 0.5575, 0.058, 0.7496], ["O", 0.6021, 0.2535, 0.1983], ["Y", 0.2712, 0.9337, 0.6861], ["Ga", 0.3293, 0.1834, 0.5968], ["O", 0.2504, 0.14, 0.734], ["O", 0.2847, 0.5283, 0.4779], ["N", 0.0977, 0.9126, 0.3767], ["N", 0.9154, 0.786, 0.2955], ["Y", 0.4218, 0.2009, 0.2643], ["N", 0.5257, 0.0695, 0.3818], ["Y", 0.5968, 0.1999, 0.5215], ["O", 0.2068, 0.4755, 0.095], ["Ga", 0.81, 0.7155, 0.7622], ["N", 0.652, 0.8326, 0.3479], ["Ga", 0.8955, 0.567, 0.5764], ["Ga", 0.76, 0.7581, 0.2543], ["N", 0.0332, 0.1722, 0.4003], ["O", 0.9604, 0.7815, 0.7512], ["O", 0.7527, 0.1309, 0.0704], ["N", 0.2442, 0.0141, 0.9675], ["Ga", 0.0763, 0.5668, 0.047], ["Ga", 0.9552, 0.8473, 0.4475], ["O", 0.5565, 0.5718, 0.101], ["O", 0.1287, 0.3878, 0.3266], ["O", 0.3799, 0.5973, 0.9339], ["O", 0.8411, 0.6149, 0.8828], ["O", 0.3529, 0.846, 0.3514], ["Ga", 0.5446, 0.8243, 0.7786], ["Y", 0.7238, 0.9268, 0.995], ["O", 0.6381, 0.3789, 0.4264], ["O", 0.8629, 0.1493, 0.7737], ["N", 0.7524, 0.6316, 0.6229], ["O", 0.1258, 0.697, 0.9804], ["O", 0.4105, 0.393, 0.2171], ["N", 0.9459, 0.5449, 0.133], ["N", 0.2863, 0.0464, 0.5145], ["Y", 0.1474, 0.397, 0.7619], ["Y", 0.9677, 0.5975, 0.3157], ["O", 0.5897, 0.9562, 0.141], ["Ga", 0.9052, 0.3862, 0.1235], ["Ga", 0.7522, 0.1947, 0.216], ["Ga", 0.0231, 0.8779, 0.2336], ["N", 0.0242, 0.2668, 0.1099], ["O", 0.7805, 0.0755, 0.3113], ["O", 0.2718, 0.3323, 0.9256], ["Y", 0.6785, 0.8698, 0.544], ["O", 0.4761, 0.191, 0.6824], ["O", 0.484, 0.4954, 0.6207], ["Ga", 0.6564, 0.3777, 0.886], ["Y", 0.0794, 0.8866, 0.9175], ["Ga", 0.2439, 0.6656, 0.8809], ["Y", 0.488, 0.764, 0.2544], ["O", 0.0664, 0.2344, 0.8814], ["N", 0.5296, 0.3015, 0.9448], ["O", 0.9065, 0.4676, 0.4435], ["Y", 0.3678, 0.172, 0.8855], ["O", 0.4159, 0.2753, 0.4626], ["N", 0.2241, 0.1296, 0.2498], ["N", 0.4372, 0.9556, 0.7888], ["O", 0.211, 0.7929, 0.7973], ["O", 0.4866, 0.8571, 0.5456], ["O", 0.2502, 0.3311, 0.6055], ["N", 0.8063, 0.2289, 0.5182], ["Ga", 0.0876, 0.1426, 0.7531], ["Ga", 0.6374, 0.9855, 0.2938], ["Ga", 0.4179, 0.9682, 0.4479], ["Y", 0.7597, 0.5926, 0.0518], ["N", 0.7094, 0.8483, 0.7565], ["O", 0.0286, 0.2568, 0.6571], ["O", 0.7605, 0.7739, 0.0954], ["O", 0.5977, 0.0639, 0.9123], ["N", 0.7739, 0.3874, 0.7467], ["N", 0.8048, 0.3814, 0.9845], ["O", 0.0473, 0.4598, 0.9172], ["Ga", 0.8885, 0.1, 0.448], ["Ga", 0.856, 0.2651, 0.6699], ["O", 0.9818, 0.6952, 0.5055], ["O", 0.8987, 0.9769, 0.9265], ["Ga", 0.1301, 0.3332, 0.0071], ["Y", 0.8708, 0.9664, 0.7259], ["Ga", 0.1652, 0.0632, 0.3961], ["Y", 0.4354, 0.9459, 0.0055], ["Y", 0.4139, 0.6739, 0.5314], ["Y", 0.899, 0.1717, 0.9563], ["O", 0.7444, 0.5932, 0.2582], ["O", 0.1568, 0.6652, 0.3057]]}, "run_times": ["r²SCAN and HSE06 on the channel's crystal in our DFT code (8 atoms): 279 s on 16 vCPUs (AMD EPYC).", "melt, quench and vibrations of the glass with PET-MAD, 6 runs (115 atoms): 2,278 to 2,410 s each on 4 vCPUs (AMD EPYC).", "r²SCAN relaxation of the glass in our DFT code, 6 runs (115 atoms): 124 to 442 s each on 16 vCPUs (AMD EPYC, Intel Xeon).", "levels of the glass in our DFT code, once with HSE06 and twice with dielectric-dependent PBE0, 6 runs (115 atoms): 286 to 561 s each on 16 vCPUs (AMD EPYC, Intel Xeon).", "melt and quench of the insulator on the channel with PET-MAD, 10 runs (260 atoms): 672 to 1,534 s each on 16 vCPUs (AMD EPYC, Intel Xeon).", "r²SCAN relaxation of the stack in our DFT code, 10 runs (260 atoms): 292 to 2,366 s each on 16 vCPUs (AMD EPYC, Intel Xeon)."]}